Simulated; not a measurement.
{"conductor": "W (bcc)", "boundary": "Σ55 (756)[11-2] symmetric tilt boundary", "disorientation_deg": 57.6, "series": ["The resistance of grain boundaries in W (bcc): symmetric tilt about [11-2]", "The resistance of the Σ55 (756)[11-2] symmetric tilt boundary in cubic conductors"], "method": "Landauer transmission at zero bias between two semi-infinite perfect crystals, from plane-wave PAW DFT in our DFT code, in r²SCAN, PBEsol, LAK (the meta-GGA of Lebeda, Aschebrock and Kümmel) and PBEsol+SOC (with spin–orbit coupling), all on one structure. The junction's potential comes from a slab of 162 atoms, with about 15 Å or more of each crystal, k-points that span 38 Å or more, a Gaussian smearing of 0.1 eV and no search for lower electronic states. Each crystal's potential comes from a bulk run of its own. The plane waves fade out smoothly around 330 eV in r²SCAN, 330 eV in PBEsol, 570 eV in LAK and 330 eV in PBEsol+SOC. The conductance per area, G, is averaged over the electrons' energies at 300 K, with the atoms at rest, and is summed over 587 inequivalent k-points in r²SCAN, which the program refined. With G₁ and G₂ the perfect crystals' ballistic conductances, the specific resistance is 1/G − (1/G₁ + 1/G₂)/2, a formula that takes the arriving electrons' directions to be randomised. 1 fΩ m² is 10⁻¹⁵ Ω m². In r²SCAN, PBEsol, LAK and PBEsol+SOC we left out the program's second self-consistent run, at 300 K and on refined k-points.", "structure_found_by": "The clean boundary is flat, ordered and at 0 K. 1,361 trials on interatomic potentials, ranked by the learned potential PET-MAD, proposed its forms. r²SCAN relaxed the best in a periodic bicrystal, whose boundaries are about 13 Å apart, and this is the lowest that ended soundly, or the simplest that ties with it. It was then set between two perfect crystals at r²SCAN's lattice, which were held at the offset of that bicrystal's grains, and r²SCAN relaxed the 19 Å between them again, in a slab with about 7 Å or more of each.", "tests": "On 15 ordered grain boundaries in 11 conductors, 25 Å of each crystal in the slab changed the resistance by at most 0.5%. Relaxing a region about 10 Å thicker around each of those boundaries changed its resistance by at most 2%. As a second code, SIESTA with TBtrans repeated 200 of our smaller ordered boundaries in PBEsol, on the same structures and by the same formula. Of those, 95 had a guest, and 183 were drawn at random. It gave no result on 2 more. Our DFT code's whole resistance differed from SIESTA's by a median 1.3%, and by at most 20%.", "lab_check": "This method missed its lab check. As a share of what measured polycrystals show for each boundary crossed, which is itself uncertain by up to twofold, the median resistance of clean coincidence boundaries was about 90% in Al, 20% in Cu and 20% in Ni. Against less certain measurements it was about 50% in Au and 80% in Mo. Aluminium's coherent twin resisted 9 times as much as in its one measurement, in each of two programs. Earlier studies by this method missed too, as real boundaries in bulk metals resisted more than the calculated ones.", "doubts": ["Some of these results are doubtful; see the notes after them."], "results": {"r²SCAN": {"specific_resistance_fOhm_m2": 1.3, "conductance_per_fOhm_m2": 0.4015, "perfect_crystal's_ballistic_conductance_per_fOhm_m2": 0.841, "percent_of_channels_reflected": 52.3, "program's_estimate_of_the_k_sum's_error_in_the_conductance_percent": 0.8}, "PBEsol": {"specific_resistance_fOhm_m2": 1.19, "conductance_per_fOhm_m2": 0.4411, "perfect_crystal's_ballistic_conductance_per_fOhm_m2": 0.927, "percent_of_channels_reflected": 52.4, "program's_estimate_of_the_k_sum's_error_in_the_conductance_percent": 0.7}, "LAK": {"specific_resistance_fOhm_m2": 1.58, "conductance_per_fOhm_m2": 0.3395, "perfect_crystal's_ballistic_conductance_per_fOhm_m2": 0.734, "percent_of_channels_reflected": 53.8, "program's_estimate_of_the_k_sum's_error_in_the_conductance_percent": 0.7}, "PBEsol+SOC": {"specific_resistance_fOhm_m2": 1.4, "conductance_per_fOhm_m2": 0.3756, "perfect_crystal's_ballistic_conductance_per_fOhm_m2": 0.79, "percent_of_channels_reflected": 52.5, "program's_estimate_of_the_k_sum's_error_in_the_conductance_percent": 0.8}}, "range_across_methods_as_percent_of_their_mean": 28.9, "resistivity_that_one_such_boundary_across_a_line_every_10_nm_would_add_uOhm_cm": {"r²SCAN": 13.0, "PBEsol": 11.9, "LAK": 15.8, "PBEsol+SOC": 14.0}, "copper_calculated_likewise": {"boundary": "Σ5 (210)[001] symmetric tilt boundary", "specific_resistance_fOhm_m2": {"r²SCAN": 0.142, "PBEsol": 0.14, "LAK": 0.146}, "this_boundary's_over_that": {"r²SCAN": 9.2, "PBEsol": 8.5, "LAK": 11}}, "the_boundary": {"about": "In r²SCAN, for the clean boundary in the periodic bicrystal. A bond joins atoms within 3.83 Å. An atom is disturbed if its neighbours lie, as a root mean square, over a tenth of the shortest bond from their places in either grain.", "lattice_constants_A": [3.169, 3.169, 3.169], "energy_J_m2": 2.746, "excess_volume_A3_per_A2": 0.31, "repeat's_area_A2": 52.7, "the_boundary's_plane_is": "no mirror or glide plane", "disturbed_atoms_per_nm2": 30.4, "net_bonds_missing_per_nm2": 11.4, "shortest_distances_A": {"bicrystal": {"W–W": 2.42}, "bulk": {"W–W": 2.74}}}, "its_electrons": {"method": "r²SCAN", "percent_reflected_at_0.15_eV_below_the_Fermi_level_at_it_and_0.15_eV_above": [53, 52, 56], "least_and_most_Bader_charge_e": {"between_the_crystals": {"W": [-0.22, 0.15]}, "in_the_lower_crystal": {"W": 0.01}}}, "structure": {"repeat_in_the_plane_A": [[7.7624, 0.0, 0.0], [-1.2937, 6.7844, 0.0]], "lower_crystal": {"fills_the_heights_below_A": 3.429, "vectors_A": [[1.2937, -6.7844, 0.0], [7.7624, 0.0, 0.0], [3.8812, -2.2203, 0.3022]], "atoms_A": [["W", 5.299, 4.487, 6.601]]}, "atoms_between_A": [["W", 1.42, 6.341, 3.581], ["W", 5.297, 4.118, 3.884], ["W", 1.417, 1.896, 4.185], ["W", 4.005, 6.46, 4.49], ["W", 0.124, 4.239, 4.785], ["W", 4.008, 2.017, 5.088], ["W", -1.171, 6.579, 5.382], ["W", 2.713, 4.362, 5.691], ["W", 6.59, 2.138, 5.994], ["W", 1.421, 6.698, 6.302], ["W", 5.297, 4.48, 6.602], ["W", 1.423, 2.261, 6.875], ["W", 5.298, 0.043, 7.214], ["W", 0.12, 4.605, 7.508], ["W", 4.005, 2.388, 7.819], ["W", 0.126, 0.161, 8.085], ["W", 2.72, 4.742, 8.436], ["W", 6.575, 2.508, 8.721], ["W", 2.72, 0.283, 9.026], ["W", 5.289, 4.85, 9.323], ["W", 1.421, 2.631, 9.534], ["W", 5.277, 0.422, 9.987], ["W", 0.123, 4.971, 10.24], ["W", 4.013, 2.736, 10.558], ["W", 0.134, 0.513, 10.705], ["W", 2.694, 5.176, 11.19], ["W", 6.511, 2.88, 11.498], ["W", 2.694, 0.633, 11.811], ["W", 5.289, 5.215, 11.948], ["W", 1.387, 2.989, 12.021], ["W", -0.092, 0.89, 13.192], ["W", 3.827, 3.163, 13.251], ["W", 0.024, 5.412, 13.262], ["W", 5.0, 0.763, 13.633], ["W", 1.166, 3.055, 14.433], ["W", 5.062, 5.284, 14.548], ["W", 2.513, 0.675, 14.71], ["W", 6.288, 2.922, 15.012], ["W", 2.47, 5.177, 15.366], ["W", 7.641, 0.562, 15.725], ["W", 3.77, 2.78, 15.954], ["W", -0.13, 5.02, 16.256], ["W", 5.047, 0.461, 16.559], ["W", 1.176, 2.663, 16.948], ["W", 5.056, 4.887, 17.188], ["W", 2.464, 0.325, 17.474], ["W", 6.335, 2.547, 17.781], ["W", 2.47, 4.774, 18.08], ["W", 7.637, 0.2, 18.405], ["W", 3.758, 2.422, 18.695], ["W", -0.125, 4.644, 18.992], ["W", 5.049, 0.078, 19.295], ["W", 1.171, 2.298, 19.62], ["W", 5.049, 4.518, 19.907], ["W", 1.171, 6.734, 20.203], ["W", 6.343, 2.175, 20.509], ["W", 2.465, 4.397, 20.812], ["W", 6.343, 6.614, 21.113], ["W", 3.758, 2.052, 21.411], ["W", -0.127, 4.274, 21.716], ["W", 3.755, 6.496, 22.017], ["W", 1.171, 1.931, 22.318]], "upper_crystal": {"fills_the_heights_above_A": 22.471, "vectors_A": [[-1.2937, 6.7844, 0.0], [-7.7624, 0.0, 0.0], [-3.8812, 2.2203, 0.3022]], "atoms_A": [["W", 1.17, 2.297, 19.601]]}}, "notes_on_the_results": {"doubts": ["In the transmission's longer slab r²SCAN leaves a force of 0.12 eV/Å on a relaxed atom."]}, "run_times": ["r²SCAN relaxation between two leads, in our DFT code (108 atoms): 349 s on 32 vCPUs (AMD EPYC 9755).", "r²SCAN transmission in our DFT code (162 atoms): 268 s on one H100.", "PBEsol transmission in our DFT code (162 atoms): 261 s on one H100.", "LAK transmission in our DFT code (162 atoms): 279 s on one H100.", "PBEsol+SOC transmission in our DFT code (162 atoms): 1,630 s on one H100."]}